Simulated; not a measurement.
{"formula": "ScZrV2Sb2", "space_group": "I4mm", "property": "electric field gradients and quadrupole couplings", "method": {"name": "r²SCAN", "program": "dft", "known_error": "In our tests on 74 crystals, none a known magnet or with a U, 83 quadrupole couplings lay typically 10% from the measured ones, but small ones can be far off, and in four salts with nearly degenerate d orbitals Fe's Mössbauer splittings were mostly 1.6 to 3 times too large."}, "notes": ["The gradients are for atoms at rest. Vzz is the tensor's principal value of largest size. A coupling is the size of eQVzz/h, for the isotope's tabulated quadrupole moment Q (Stone, IAEA, INDC(NDS)-0833, 2021). A site's number counts its element's sites in the structure's order.", "Spin–orbit coupling is left out, which can move the gradients at and beside Sb. In our tests it moved some heavy elements' by next to nothing, and Bi's in Bi₂Se₃ by over half.", "The gradients are those of the magnetic state, whose order, uneven filling of the orbitals or slight distortion can give a site a gradient or an asymmetry that the structure's symmetry forbids. Where it makes a site's atoms differ, the largest is given. An NQR line leaves out the hyperfine field of that order, which would split it.", "The remaining notes are on the crystal's structure and ground state.", "r²SCAN's large moments on V made several metals' volumes over 5% too large in our tests."], "caution": "Some of these results are doubtful; see the notes after them.", "structure": {"cell": {"a": 4.009, "c": 14.944}, "sites": [["Sc", "2a", 0, 0, 0], ["Zr", "2a", 0, 0, 0.3454], ["V", "4b", 0, 0.5, 0.1735], ["Sb", "2a", 0, 0, 0.5429], ["Sb", "2a", 0, 0, 0.8042]], "relaxed_in": "r²SCAN", "starting_structure": "a calculated one from the Open Quantum Materials Database"}, "values": {"sites": {"Sc": {"Vzz_1e21_V_per_m2": -1.86, "asymmetry": 0.0, "isotope": "45Sc", "quadrupole_coupling_size_MHz": 9.9, "highest_NQR_line_MHz": 2.12}, "Zr": {"Vzz_1e21_V_per_m2": -4.99, "asymmetry": 0.0, "isotope": "91Zr", "quadrupole_coupling_size_MHz": 21.2, "highest_NQR_line_MHz": 6.37}, "V": {"Vzz_1e21_V_per_m2": -1.05, "asymmetry": 0.16, "isotope": "51V", "quadrupole_coupling_size_MHz": 1.32, "highest_NQR_line_MHz": 0.282}, "Sb1": {"Vzz_1e21_V_per_m2": 1.87, "asymmetry": 0.0, "Vzz_axis": "along c (towards a neighbouring Zr)", "isotope": "121Sb", "quadrupole_coupling_size_MHz": 24.6, "highest_NQR_line_MHz": 7.38}, "Sb2": {"Vzz_1e21_V_per_m2": 2.17, "asymmetry": 0.0, "Vzz_axis": "along c (towards a neighbouring Sc)", "isotope": "121Sb", "quadrupole_coupling_size_MHz": 28.5, "highest_NQR_line_MHz": 8.54}}}, "ground_state": {"method": "r²SCAN", "program": "dft", "energy_above_hull_meV_per_atom": 32, "magnetic_order": "antiferromagnetic"}, "notes_on_the_results": {"notes": ["By Löwdin's projections, Sb1's p orbital along the axis of Vzz holds 1.33 electrons, and the two across it 1.34 each on average; Sb2's p orbital along the axis of Vzz holds 1.31 electrons, and the two across it 1.28 each on average. These counts move charge from anions to cations, so they compare only between sites with like neighbours, and to about 0.03 electron. In our tests an imbalance of under 0.2 electron followed the gradient poorly.", "At Sc, Zr and V, a coarser mesh of k-points may change the gradient by up to a quarter, or by 0.04 × 10²¹ V/m² where it is small.", "The remaining notes are on the crystal's structure and ground state.", "Only some starts reach its moments, and DFT often gives such a metal moments that the real one lacks, so this one's may not be real."]}, "run_times": {"this_property": ["r²SCAN single point with electric field gradients, 2 runs (6 atoms, spin-polarised): 80 s (1,728 k-points) and 2.1 min (3,200 k-points) on 16 vCPUs (Intel Xeon).", "r²SCAN single point (6 atoms, 784 k-points, spin-polarised): 30 s on 16 vCPUs (AMD EPYC).", "Together these used 63 vCPU-minutes."]}}